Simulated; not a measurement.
{"formula": "In(SeO3)F", "space_group": "P-1", "property": "band gap", "method": {"name": "HSE06, without phonons or spin–orbit coupling, but for the values that name the coupling", "program": "dft"}, "notes": ["Coordinates of k are in the reciprocal axes of the conventional cell."], "structure": {"cell": {"a": 4.195, "b": 6.478, "c": 6.551, "alpha": 100.99, "beta": 100.52, "gamma": 90.28}, "sites": [["In", "2i", 0.0713, 0.1767, 0.2428], ["Se", "2i", 0.2013, 0.3326, 0.7885], ["O", "2i", 0.0172, 0.8438, 0.108], ["O", "2i", 0.1057, 0.5113, 0.2806], ["O", "2i", 0.2349, 0.1703, 0.5622], ["F", "2i", 0.4359, 0.8059, 0.7904]], "relaxed_in": "r²SCAN", "starting_structure": "a calculated one from the Open Quantum Materials Database"}, "values": {"band_gap_eV": 4.57, "gap_type": "indirect", "valence_top_at": "zone-boundary point k = (0.5, −0.5, 0)", "conduction_bottom_at": "Γ", "least_direct_gap_eV": 4.84, "least_direct_gap_at": "Γ", "band_gap_with_spin_orbit_eV": 4.57}, "ground_state": {"method": "r²SCAN", "program": "dft", "energy_above_hull_meV_per_atom": 0, "band_gap_eV": 3.64, "magnetic_order": "none"}, "notes_on_the_results": {"notes": ["Spin–orbit coupling doesn't change the gap in r²SCAN on this structure, and so is taken not to change HSE06's."], "on_the_method": {"known_error": "In our tests on crystals other than halides to which it gave 4 to 6 eV, HSE06 missed 14 measured band gaps by 0.4 eV on average, nearly always too narrow, and 28 edges of absorption by as much, either way."}}, "run_times": {"this_property": ["HSE06 single point with band energies (12 atoms, 40 k-points, bands at 4 k-points): 18 s on 16 vCPUs (AMD EPYC).", "r²SCAN+SOC single point with band energies (12 atoms, 60 k-points, with a search for the band edges over many further k-points): 14 s on 16 vCPUs (AMD EPYC).", "Together these used 8.5 vCPU-minutes.", "Of these, the runs added for a study of the band edges with spin–orbit coupling (methods run: r²SCAN+SOC) used 3.7 vCPU-minutes.", "A calculation may also rest on runs that weren't added for it."]}}